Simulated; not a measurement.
{"formula": "CuTi2S4", "space_group": "R-3m", "property": "surface energy and work function", "of": {"face": "(0 0 0 1)", "termination": "half a plane of Ti, with Cu at 0.72 Å and 4 S at 1.51 Å beneath it as cut"}, "method": {"name": "r²SCAN on a slab", "program": "dft", "known_error": "In our r²SCAN tests on four faces of Fe and Ni, work functions were 0.25 to 1.0 eV too low, and Fe's mean surface energy matched measurement; other magnets' are untested."}, "notes": ["The slab was started in the crystal's magnetic order, and no other was tried at the face.", "The surface stress is rough: in our test on one face of a metal, it went from 0.8 to 1.9 N/m with the mesh and the thickness.", "The moments are sizes, for each element's outermost atoms, however deep those lie. Each is within a sphere whose radius is about 0.4 of its atom's shortest bond, so a change in that bond at the face changes the value by that alone.", "The cut leaves half of one plane on each side, and a face that ends in a whole plane can have very different values.", "The cut breaks 7.0 Ti–S (2.47 Å) and 4.7 Cu–S (2.22 Å) bonds per nm², for the two new faces together.", "The slab is bare and stoichiometric. A learned potential (PET-OMat) chose its cut and starting positions, from which r²SCAN relaxed it. A reconstruction may have been missed, and no other thickness was tried.", "The remaining notes are on the crystal's structure and ground state.", "A real form can lie above another if it is made at high pressure or temperature. DFT can also misrank two forms, as r²SCAN puts rutile above anatase, and hcp Co above bcc.", "Without a U, r²SCAN can turn an insulating sulfide or selenide with moments into a metal, as r²SCAN did GaV₄S₈ in our tests, though most such metals had no gap in HSE06 either.", "r²SCAN can give a metal moments that are too large, or that the real one lacks, and can choose the wrong order."], "caution": "The crystal's structure or ground state is in some doubt; see the notes after the results.", "structure": {"cell": {"a": 7.022, "c": 34.694}, "sites": [["Cu", "6c", 0, 0, 0.1465], ["Cu", "6c", 0, 0, 0.3127], ["Ti", "3a", 0, 0, 0], ["Ti", "3b", 0, 0, 0.5], ["Ti", "18h", 0.1662, 0.8338, 0.2511], ["S", "6c", 0, 0, 0.2115], ["S", "6c", 0, 0, 0.3767], ["S", "18h", 0.1593, 0.8407, 0.5422], ["S", "18h", 0.1603, 0.8397, 0.9563]], "relaxed_in": "r²SCAN", "starting_structure": "a measured one from the Crystallography Open Database", "slab": {"atoms": 56, "thickness_A": 11.6, "surface_cell": {"a": 7.02, "b": 12.16, "gamma": 90.0}}}, "values": {"surface_energy_J_per_m2": 0.86, "work_function_eV": 4.01, "tensile_surface_stress_averaged_over_directions_N_per_m": -1.1, "outer_atoms_move_out_from_slab_middle_A": {"Ti": -0.53}, "moment_within_spheres_of_topmost_atoms_μB": {"Ti": 0.79}, "their_moment_within_spheres_in_the_crystal_μB": {"Ti": 0.73}}, "ground_state": {"method": "r²SCAN", "program": "dft", "energy_above_hull_meV_per_atom": 22, "magnetic_order": "ferromagnetic", "kind_of_order_is_decided_in_this_method": false}, "notes_on_the_results": {"notes": ["Another cut of this face gives 0.9 J/m², as the mean of its two sides.", "Another cut of this face gives 0.85 J/m².", "The remaining notes are on the crystal's structure and ground state.", "The crystal lies 22 meV per atom above another structure of this formula, a measured one (COD 4311684) in space group Fd-3m.", "The magnetic order is undecided, since the lowest states are too close to rank with confidence."]}, "run_times": {"this_property": ["The learned potential PET-OMat, first guess at the structure, which DFT may not use (28 atoms): 16 s on 4 vCPUs (AMD EPYC).", "The learned potential PET-OMat, screening and relaxations of candidate slabs, 4 runs: from 64 s (at most 96 atoms, 1 face) to 3.7 min (at most 146 atoms, 4 faces) on 16 vCPUs, summing to 9.5 min.", "r²SCAN relaxation in a fixed cell, 8 runs (spin-polarised, cell with vacuum): from 2.2 min to 9.9 min (both of those: 56 atoms, 18 k-points, 6 steps) on 16 vCPUs, summing to 41 min.", "r²SCAN single point, 10 runs (spin-polarised): from 57 s (28 atoms, 64 k-points, cell with vacuum) to 10 min (28 atoms, 480 k-points) on 16 vCPUs (Intel Xeon), summing to 62 min.", "Together these used 30 vCPU-hours.", "These runs were for 6 cuts of its faces together."]}}